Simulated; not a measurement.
{"formula": "Cs3Nb2AsSe11", "space_group": "Cc", "property": "relaxed structure and ground state", "method": {"name": "r²SCAN", "program": "VASP 6.6.1", "in_general": "The crystal is relaxed with density functional theory in VASP, a plane-wave PAW code, using r²SCAN, a meta-GGA functional, with spin. DFT starts from a learned potential's guess (PET-MAD or PET-OMat) where that lies near the starting structure, and from the starting structure too where the guess goes far. A few collinear magnetic orders are tried wherever a moment survives, and the relaxation keeps the starting symmetry unless such an order lowers it. All this is at 0 K, for perfectly ordered crystals, without zero-point energy, spin–orbit coupling, a Hubbard U or long-range dispersion forces. VASP gives the energies, forces and stresses, and our own optimiser moves the atoms and the cell, with the stress corrected for the finite cutoff."}, "values": {"volume_Å3_per_atom": 32.97, "density_g_per_cm3": 4.53, "formation_energy_eV_per_atom": -0.907, "cohesive_energy_eV_per_atom": 3.59, "band_gap_eV": 1.45, "least_direct_gap_eV": 1.55, "magnetic_order": "none"}, "structure": {"cell": {"a": 15.456, "b": 14.137, "c": 10.353, "beta": 97.6}, "sites": [["Cs", "4a", 0, 0.0688, 0], ["Cs", "4a", 0.1096, 0.4201, 0.7606], ["Cs", "4a", 0.2519, 0.0755, 0.6685], ["Nb", "4a", 0.1968, 0.2321, 0.2738], ["Nb", "4a", 0.3805, 0.3004, 0.0892], ["As", "4a", 0.4635, 0.1679, 0.8308], ["Se", "4a", 0.0259, 0.1646, 0.6711], ["Se", "4a", 0.0906, 0.3059, 0.0871], ["Se", "4a", 0.1125, 0.3367, 0.4289], ["Se", "4a", 0.1335, 0.0888, 0.3287], ["Se", "4a", 0.2057, 0.212, 0.0228], ["Se", "4a", 0.2954, 0.456, 0.0294], ["Se", "4a", 0.2998, 0.4026, 0.2452], ["Se", "4a", 0.319, 0.2601, 0.4698], ["Se", "4a", 0.3629, 0.1763, 0.2912], ["Se", "4a", 0.3939, 0.1169, 0.0173], ["Se", "4a", 0.3988, 0.3204, 0.84]], "relaxed_in": "r²SCAN", "starting_structure": "a measured one from the Crystallography Open Database", "before_relaxation": {"space_group": "Cc", "cell": {"a": 15.254, "b": 13.748, "c": 10.187, "beta": 98.37}, "sites": [["Cs", "4a", 0, 0.0683, 0], ["Cs", "4a", 0.1088, 0.4239, 0.7581], ["Cs", "4a", 0.2521, 0.0761, 0.6726], ["Nb", "4a", 0.1986, 0.2302, 0.2736], ["Nb", "4a", 0.3805, 0.2973, 0.0875], ["As", "4a", 0.4662, 0.1649, 0.8272], ["Se", "4a", 0.0277, 0.1669, 0.6697], ["Se", "4a", 0.0895, 0.3078, 0.084], ["Se", "4a", 0.1156, 0.336, 0.4323], ["Se", "4a", 0.1316, 0.0873, 0.3293], ["Se", "4a", 0.2045, 0.2109, 0.0186], ["Se", "4a", 0.2949, 0.4583, 0.0279], ["Se", "4a", 0.3017, 0.4036, 0.2461], ["Se", "4a", 0.3247, 0.2558, 0.4738], ["Se", "4a", 0.3655, 0.17, 0.2918], ["Se", "4a", 0.3957, 0.1104, 0.0126], ["Se", "4a", 0.3973, 0.3198, 0.8341]]}}, "measured": ["Measured at an unlisted temperature: a = 15.254 Å, b = 13.748 Å, c = 10.187 Å and β = 98.37° (Do and Kanatzidis, Journal of Alloys and Compounds 381, 41, 2004; COD 1536475). The relaxed volume is 6.1% larger. In the measured cell, the relaxed fractional coordinates put every atom within 0.11 Å of its measured place."], "notes_on_the_results": {"notes": ["Relaxed Cs₃Nb₂AsSe₁₁: space group Cc, 34 atoms in the primitive cell, 32.97 Å³ per atom, 4.53 g/cm³", "Neighbours: Cs1 has 11 Se at 3.59 to 4.33 Å [1 more Se at 4.58 Å]. Cs2 has 11 Se at 3.64 to 4.34 Å and 1 As at 4.28 Å [1 more Se at 4.65 Å]. Cs3 has 10 Se at 3.51 to 4.39 Å and 1 As at 3.71 Å [2 more Se at 4.69 to 4.80 Å]. Nb1 has 7 Se at 2.35 to 2.92 Å [distorted NbSe₇ pentagonal bipyramid]. Nb2 has 7 Se at 2.35 to 2.97 Å [distorted NbSe₇ pentagonal bipyramid]. As has 3 Se (1 at 2.38, 1 at 2.39 and 1 at 2.44 Å) and 2 Cs at 3.71 and 4.28 Å. Se1 and Se4 have 1 Nb at 2.35 Å and 4 Cs at 3.51 to 3.91 Å. Se2 and Se6 have 1 Se at 2.35 to 2.38 Å, 1 Nb at 2.58 to 2.60 Å (Se–Se–Nb 63 to 64°) and 3 Cs (2 at 3.59 to 3.79 and 1 at 4.26 to 4.34 Å). Se3 has 1 As at 2.39 Å, 1 Nb at 2.65 Å (As–Se–Nb 105°) and 2 Cs at 3.64 and 3.85 Å. Se5 has 1 Se at 2.38 Å, 2 Nb at 2.64 and 2.97 Å and 4 Cs at 3.75 to 4.36 Å. Se7 has 1 Se at 2.35 Å, 2 Nb at 2.60 and 2.92 Å and 2 Cs at 3.81 and 3.88 Å. Se8 has 1 Se at 2.37 Å, 1 Nb at 2.61 Å (Se–Se–Nb 65°) and 2 Cs at 3.56 and 3.68 Å. Se9 has 1 Se at 2.37 Å, 2 Nb at 2.67 and 2.77 Å and 2 Cs at 4.08 and 4.10 Å. Se10 and Se11 have 1 As at 2.38 to 2.44 Å, 1 Nb at 2.65 to 2.71 Å (As–Se–Nb 90 to 92°) and 3 Cs at 3.94 to 4.39 Å. The shortest Nb–Nb distance is 3.75 Å.", "Formation energy: −0.907 eV per atom, from bcc Cs (space group Im-3m), bcc Nb (space group Im-3m), black As (space group Cmce, not its usual form) and trigonal Se (space group P3_121).", "Magnetism: no moments survive from a start with parallel spins.", "Band gap (r²SCAN): 1.45 eV, indirect, from Γ to a point near k = (0.85, 0, −0.53). The least direct gap is 1.55 eV, at a point near k = (0.83, 0, −0.5). Here k is in the reciprocal axes of the conventional cell."]}, "run_times": {"this_calculation": ["The learned potential PET-MAD, first guess at the structure, which DFT may not use (34 atoms): 17 s on 4 vCPUs (AMD EPYC).", "VASP, r²SCAN single point, 2 runs (34 atoms): 7.2 min (9 k-points, spin-polarised, light settings) and 13 min (24 k-points) on 16 vCPUs (AMD EPYC).", "The learned potential PET-OMat, finite-difference Hessian to precondition DFT's relaxation (34 atoms): 18 s on 4 vCPUs (AMD EPYC).", "VASP, r²SCAN relaxation (34 atoms, 9 k-points, 4 steps): 19 min on 16 vCPUs (AMD EPYC).", "VASP, r²SCAN single point with band energies (34 atoms, 12 k-points, bands at 110 k-points): 70 min on 16 vCPUs (AMD EPYC).", "Together these used 29 vCPU-hours."]}}